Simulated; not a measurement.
{"series": "A molecule breaks one of a surface atom's bonds (the etchant: HBr; the proton's relay: none; the surface: Ge(110), with one H on each top Ge atom; the site: 1; the atom's end groups: Br; the atom's bonds to the solid: 3; the kind of bond: one to the solid)", "what_changes": "the bond", "about": "These values are gathered from the members' own records, and the series may have further members that aren't given here. A pair of members is compared in the methods that have both. The methods disagree on it if two put it in opposite orders, each by more than any stated margin, and it's otherwise too close to tell if one is within that margin. Signs are counted likewise. A percentage is null where the mean size is within the margin. Agreement between methods doesn't show that they're right.", "quantities": [{"quantity": "the adsorption energy, in eV", "methods_and_checks": [{"for": ["to *Ge (a back bond)"], "about": "Plane-wave PAW DFT on slabs in VASP 6.6.1, with no zero-point terms. A learned potential proposed the structures, r²SCAN+rVV10 converged them, and any other method is a single point on those. Where 17 saddles from the same search were set against experiments, mostly for small molecules on silicon and metals, r²SCAN+rVV10's energy from the gas was off by 0.38 eV on average (70% of their mean size), and too low in 16. Against seven measured activation energies of eliminations from silanes, halodisilanes and germanes in the gas, r²SCAN+rVV10 with zero-point terms was off by 0.18 eV on average (8%), and missed our mark on the changes between like reactions (0.28 eV off, or about 100% of their mean size). On those molecules ωB97M-V (7%) and CCSD(T) (5%) met our marks. The highest step of one atom's removal didn't predict the measured activation energies of eight whole etches of Si and SiO₂, and missed our mark. Three of those, all by halogens or their atoms, had a stage for which no path to a stable product was found, and the other five were off by 0.8 eV on average (about 80%). These checks, and any counts of repeated searches, are from calculations in our DFT code, another code. The quickest 26 of 28 steps that were searched afresh in both codes had the same sort of outcome, though in one a search found only a part of the path. Their r²SCAN+rVV10 barriers and other energies differed by a mean 0.018 eV (under 2%), and by at most 0.05 eV but for two reaction energies (0.13 and 0.28 eV), whose searches probably found different products. The other 2 weren't compared. RPBE has no dispersion term, so can put a state that dispersion binds, as it does a large adsorbed molecule, far too high. The methods' agreement is therefore also counted without it. A value “on a cluster” is a hybrid's on the slab, corrected to the named method on a cluster that is cut from it, and so isn't independent of that hybrid's."}, {"for": ["to *GeH (a chain bond)"], "about": "Plane-wave PAW DFT on slabs in VASP 6.6.1, with no zero-point terms. A learned potential proposed the structures, r²SCAN+rVV10 converged them, and any other method is a single point on those. Where 17 saddles from the same search were set against experiments, mostly for small molecules on silicon and metals, r²SCAN+rVV10's energy from the gas was off by 0.38 eV on average (70% of their mean size), and too low in 16. Against seven measured activation energies of eliminations from silanes, halodisilanes and germanes in the gas, r²SCAN+rVV10 with zero-point terms was off by 0.18 eV on average (8%), and missed our mark on the changes between like reactions (0.28 eV off, or about 100% of their mean size). On those molecules ωB97M-V (7%) and CCSD(T) (5%) met our marks. The highest step of one atom's removal didn't predict the measured activation energies of eight whole etches of Si and SiO₂, and missed our mark. Three of those, all by halogens or their atoms, had a stage for which no path to a stable product was found, and the other five were off by 0.8 eV on average (about 80%). These checks, and any counts of repeated searches, are from calculations in our DFT code, another code. The quickest 26 of 28 steps that were searched afresh in both codes had the same sort of outcome, though in one a search found only a part of the path. Their r²SCAN+rVV10 barriers and other energies differed by a mean 0.018 eV (under 2%), and by at most 0.05 eV but for two reaction energies (0.13 and 0.28 eV), whose searches probably found different products. The other 2 weren't compared. RPBE has no dispersion term, so can put a state that dispersion binds, as it does a large adsorbed molecule, far too high. The methods' agreement is therefore also counted without it."}], "members": [{"member": "to *Ge (a back bond)", "r²SCAN+rVV10": -0.22, "HSE06-D3(BJ)": -0.27, "rev-vdW-DF2": -0.23, "RPBE": -0.01, "ωB97M-V on a cluster": -0.22}, {"member": "to *GeH (a chain bond)", "r²SCAN+rVV10": -0.25, "HSE06-D3(BJ)": -0.3, "rev-vdW-DF2": -0.26, "RPBE": -0.02}], "agreement": {"margin": 0.03, "all methods but RPBE and ωB97M-V on a cluster": {"on_each_member's_sign": {"agree": 2, "disagree": 0}, "on_each_pair's_order": {"agree": 0, "disagree": 0, "too_close_to_tell": 1}}, "all methods": {"on_each_member's_sign": {"agree": 0, "disagree": 0, "too_close_to_tell": 2}, "on_each_pair's_order": {"agree": 0, "disagree": 0, "too_close_to_tell": 1}}, "HSE06-D3(BJ) against r²SCAN+rVV10": {"on_each_member's_sign": {"agree": 2, "disagree": 0}, "on_each_pair's_order": {"agree": 0, "disagree": 0, "too_close_to_tell": 1}, "mean_difference": -0.05, "mean_absolute_difference_as_percent_of_the_mean_size": 21.3, "mean_absolute_difference_in_changes_between_members_as_percent_of_their_mean_size": null}, "rev-vdW-DF2 against r²SCAN+rVV10": {"on_each_member's_sign": {"agree": 2, "disagree": 0}, "on_each_pair's_order": {"agree": 0, "disagree": 0, "too_close_to_tell": 1}, "mean_difference": -0.01, "mean_absolute_difference_as_percent_of_the_mean_size": 4.3, "mean_absolute_difference_in_changes_between_members_as_percent_of_their_mean_size": null}, "RPBE against r²SCAN+rVV10": {"on_each_member's_sign": {"agree": 0, "disagree": 0, "too_close_to_tell": 2}, "on_each_pair's_order": {"agree": 0, "disagree": 0, "too_close_to_tell": 1}, "mean_difference": 0.22, "mean_absolute_difference_as_percent_of_the_mean_size": 93.6, "mean_absolute_difference_in_changes_between_members_as_percent_of_their_mean_size": null}}}, {"quantity": "the reaction energy, in eV", "methods_and_checks": [{"for": ["to *Ge (a back bond)"], "about": "Plane-wave PAW DFT on slabs in VASP 6.6.1, with no zero-point terms. A learned potential proposed the structures, r²SCAN+rVV10 converged them, and any other method is a single point on those. Where 17 saddles from the same search were set against experiments, mostly for small molecules on silicon and metals, r²SCAN+rVV10's energy from the gas was off by 0.38 eV on average (70% of their mean size), and too low in 16. Against seven measured activation energies of eliminations from silanes, halodisilanes and germanes in the gas, r²SCAN+rVV10 with zero-point terms was off by 0.18 eV on average (8%), and missed our mark on the changes between like reactions (0.28 eV off, or about 100% of their mean size). On those molecules ωB97M-V (7%) and CCSD(T) (5%) met our marks. The highest step of one atom's removal didn't predict the measured activation energies of eight whole etches of Si and SiO₂, and missed our mark. Three of those, all by halogens or their atoms, had a stage for which no path to a stable product was found, and the other five were off by 0.8 eV on average (about 80%). These checks, and any counts of repeated searches, are from calculations in our DFT code, another code. The quickest 26 of 28 steps that were searched afresh in both codes had the same sort of outcome, though in one a search found only a part of the path. Their r²SCAN+rVV10 barriers and other energies differed by a mean 0.018 eV (under 2%), and by at most 0.05 eV but for two reaction energies (0.13 and 0.28 eV), whose searches probably found different products. The other 2 weren't compared. RPBE has no dispersion term, so can put a state that dispersion binds, as it does a large adsorbed molecule, far too high. The methods' agreement is therefore also counted without it. A value “on a cluster” is a hybrid's on the slab, corrected to the named method on a cluster that is cut from it, and so isn't independent of that hybrid's."}, {"for": ["to *GeH (a chain bond)"], "about": "Plane-wave PAW DFT on slabs in VASP 6.6.1, with no zero-point terms. A learned potential proposed the structures, r²SCAN+rVV10 converged them, and any other method is a single point on those. Where 17 saddles from the same search were set against experiments, mostly for small molecules on silicon and metals, r²SCAN+rVV10's energy from the gas was off by 0.38 eV on average (70% of their mean size), and too low in 16. Against seven measured activation energies of eliminations from silanes, halodisilanes and germanes in the gas, r²SCAN+rVV10 with zero-point terms was off by 0.18 eV on average (8%), and missed our mark on the changes between like reactions (0.28 eV off, or about 100% of their mean size). On those molecules ωB97M-V (7%) and CCSD(T) (5%) met our marks. The highest step of one atom's removal didn't predict the measured activation energies of eight whole etches of Si and SiO₂, and missed our mark. Three of those, all by halogens or their atoms, had a stage for which no path to a stable product was found, and the other five were off by 0.8 eV on average (about 80%). These checks, and any counts of repeated searches, are from calculations in our DFT code, another code. The quickest 26 of 28 steps that were searched afresh in both codes had the same sort of outcome, though in one a search found only a part of the path. Their r²SCAN+rVV10 barriers and other energies differed by a mean 0.018 eV (under 2%), and by at most 0.05 eV but for two reaction energies (0.13 and 0.28 eV), whose searches probably found different products. The other 2 weren't compared. RPBE has no dispersion term, so can put a state that dispersion binds, as it does a large adsorbed molecule, far too high. The methods' agreement is therefore also counted without it."}], "members": [{"member": "to *Ge (a back bond)", "r²SCAN+rVV10": -0.22, "HSE06-D3(BJ)": -0.19, "rev-vdW-DF2": -0.26, "RPBE": 0.07, "ωB97M-V on a cluster": -0.21}, {"member": "to *GeH (a chain bond)", "r²SCAN+rVV10": 1.09, "HSE06-D3(BJ)": 1.04, "rev-vdW-DF2": 1.02, "RPBE": 1.65}], "agreement": {"margin": 0.03, "all methods but RPBE and ωB97M-V on a cluster": {"on_each_member's_sign": {"agree": 2, "disagree": 0}, "on_each_pair's_order": {"agree": 1, "disagree": 0}}, "all methods": {"on_each_member's_sign": {"agree": 1, "disagree": 1}, "on_each_pair's_order": {"agree": 1, "disagree": 0}}, "HSE06-D3(BJ) against r²SCAN+rVV10": {"on_each_member's_sign": {"agree": 2, "disagree": 0}, "on_each_pair's_order": {"agree": 1, "disagree": 0}, "mean_difference": -0.01, "mean_absolute_difference_as_percent_of_the_mean_size": 6.1, "mean_absolute_difference_in_changes_between_members_as_percent_of_their_mean_size": 6.1}, "rev-vdW-DF2 against r²SCAN+rVV10": {"on_each_member's_sign": {"agree": 2, "disagree": 0}, "on_each_pair's_order": {"agree": 1, "disagree": 0}, "mean_difference": -0.055, "mean_absolute_difference_as_percent_of_the_mean_size": 8.4, "mean_absolute_difference_in_changes_between_members_as_percent_of_their_mean_size": 2.3}, "RPBE against r²SCAN+rVV10": {"on_each_member's_sign": {"agree": 1, "disagree": 1}, "on_each_pair's_order": {"agree": 1, "disagree": 0}, "mean_difference": 0.425, "mean_absolute_difference_as_percent_of_the_mean_size": 64.9, "mean_absolute_difference_in_changes_between_members_as_percent_of_their_mean_size": 20.6}}}]}